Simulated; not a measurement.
{"formula": "MgNb2Ru5B2", "space_group": "P4/mbm", "property": "optical response and colour of a metal", "method": {"name": "r²SCAN", "program": "dft", "known_error": "In our tests on 21 metals, its reflectance near 633 nm missed the measured one by 4 percentage points in the median, but by 19 to 28 in copper, TiN and AuAl₂, and in an earlier test by 38 in VN."}, "notes": ["The spectrum is that of independent particles, without local fields or spin–orbit coupling. The free electrons' damping isn't calculated, but taken as 0.1 eV. The transitions between bands are smeared by 0.1 eV, and their lifetimes, which would smooth peaks and dips, are left out.", "A reflectance is a flat surface's at normal incidence, and the colour is that of its mirror reflection in daylight. They and ε are means over polarisations. The film is free-standing and has that mean ε, and the sunlight is AM1.5G. The sphere is far smaller than the wavelength, and a value for a range is a mean over photon energy.", "The lowest plasmon is taken as the first energy at which ε₁ rises through zero with an ε₂ under 2, or under 5 if that zero is sharp. The strongest peak of energy loss can lie far higher. Over 8 eV ε₁ often grazes zero, so the plasmon can be many eV wide, and another zero could have counted. Its energy hasn't been tested against measurement."], "values": {"unscreened_plasma_energy_of_free_electrons_eV": 3.75, "least_unscreened_plasma_energy_over_polarisations_eV": 2.62, "polarisation_of_plasmon_and_onset": "along c", "lowest_plasmon_eV": 23.52, "interband_onset_eV": null, "reflectance_percent": {"450 nm": 55, "550 nm": 57, "633 nm": 56, "650 nm": 56}, "permittivity_at_633_nm": {"ε1": 14, "ε2": 30}, "interband_ε2": {"0.5 eV": 50, "0.75 eV": 30, "1 eV": 27, "1.25 eV": 24, "1.5 eV": 22, "2 eV": 31, "3 eV": 24, "5 eV": 12}, "colour_CIELAB": {"L*": 80, "a*": -1, "b*": 2, "C*": 2}, "sunlight_absorbed_by_an_opaque_piece_percent": 44, "daylight_through_a_10_nm_film_percent": 14, "width_of_hyperbolic_range_eV": 0.0, "absorption_of_a_small_sphere_in_water_um2_per_um3": {"400 to 700 nm": 8.7, "700 to 1350 nm": 4.0}, "mean_interband_ε2_from_800_to_2500_nm": 29}, "structure": {"cell": {"a": 9.265, "c": 3.026}, "sites": [["Mg", "2a", 0, 0, 0], ["Nb", "4g", 0.1765, 0.6765, 0], ["Ru", "2c", 0, 0.5, 0.5], ["Ru", "8j", 0.0716, 0.2181, 0.5], ["B", "4g", 0.3745, 0.8745, 0]], "relaxed_in": "r²SCAN", "starting_structure": "a calculated one from the Alexandria database"}, "ground_state": {"method": "r²SCAN", "program": "dft", "energy_above_hull_meV_per_atom": 20, "magnetic_order": "none"}, "notes_on_the_results": {"notes": ["The free electrons' plasma energy is 3.75 eV (2.6 across c and 5.3 along c). The plasmon is given for light polarised along c, where the crystal conducts best. That polarisation's ε₁ first rises through zero at 1.04 eV, but with an ε₂ of 18 that is too damped to count as a plasmon. The lowest zero that is sharp, or has little loss, is the plasmon at 23.52 eV.", "Up to 8 eV, the mean ε₂ of the transitions between bands has a local peak of 31 at 2.1 eV. For light polarised along c, the ε₂ of the transitions between bands is already over 1 at 0.3 eV, the lowest energy that is looked at, so no onset is given. A clear window, in which it stays under 1 just above the plasmon, is looked for only where the plasmon lies under 5 eV.", "The absorption of a small sphere of it in water has no strong, clear peak between 0.5 and 5 eV, but rises to 46 μm² per μm³ by 5 eV. The sphere's plasmon needs ε₁ near −3.5 and a small ε₂.", "From 0.47 eV to 1.03 eV, ε₁ is negative for one polarisation and positive for another. But to count as hyperbolic it has to be larger in size than ε₂ in both, and no such range is 0.05 eV wide. Within that stretch it comes nearest at 0.94 eV, where ε is 11 + 34i across c and −6.8 + 19i along c."]}, "run_times": {"this_property": ["r²SCAN single point with independent-particle optics (20 atoms, 224 k-points, 112-point k-mesh for the optics, 278 bands, k·p interpolation between the k-points): 5.4 min on 4 vCPUs (Intel Xeon)."]}}